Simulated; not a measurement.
{"formula": "K2CrSe3", "space_group": "C2/c", "property": "effective masses", "method": {"name": "r²SCAN+rVV10 without spin–orbit coupling or phonons, as the bare bands' conductivity masses, averaged over each edge's carriers at 300 K", "program": "The DFT code and BoltzTraP2 26.3.1", "known_error": "Our tests don't cover masses that fail their checks, or that are from a gap under 0.1 eV."}, "notes": ["Carrier masses, by BoltzTraP2 on the DFT code's bands in r²SCAN+rVV10 without spin–orbit coupling, whose gap is 0.07 eV. They are averaged over the carriers in all of a band edge's valleys at 300 K, with one relaxation time. The figures in these notes are only a guide, and aren't given as values.", "The remaining notes are on the crystal's structure and ground state.", "r²SCAN+rVV10 can choose the wrong magnetic order, or give one to a crystal that really has none."], "caution": "Some of these results are doubtful; see the notes after them.", "values": {"electron_mass_mₑ": null, "hole_mass_mₑ": null}, "structure": {"cell": {"a": 11.85, "b": 8.436, "c": 6.835, "beta": 97.88}, "sites": [["K", "8f", 0.1582, 0.1633, 0.1851], ["Cr", "4e", 0, 0.5778, 0.25], ["Se", "4e", 0, 0.8517, 0.25], ["Se", "8f", 0.1336, 0.4538, 0.4909]], "relaxed_in": "r²SCAN+rVV10", "starting_structure": "a calculated one from the Alexandria database"}, "ground_state": {"method": "r²SCAN+rVV10", "program": "dft", "energy_above_hull_meV_per_atom": 88, "magnetic_order": "ferromagnetic", "kind_of_order_is_decided_in_this_method": false}, "notes_on_the_results": {"notes": ["Electrons, whose edge lies at Γ: 1.24 mₑ at 9° from the normal to the ab plane, 1.31 along b and 4.05 at 9° from a, with a harmonic mean of 1.65. Their density-of-states mass, that of one band with both spins which would hold as many carriers as all their valleys do, is 1.49 mₑ. At the edge's own wavevector, the next band of its spin lies 0.04 eV higher. Among the states within 0.1 eV of the edge, that vertical distance falls to zero. The other spin's edge lies about 1.42 eV higher.", "Holes, whose edge lies at Γ: 0.48 mₑ along [10−1], 3.20 along b and 5.06 at 28° from the normal to the ab plane, with a harmonic mean of 1.16. Their density-of-states mass, that of one band with both spins which would hold as many carriers as all their valleys do, is 0.95 mₑ. At the edge's own wavevector, the next band of its spin lies 0.50 eV lower. Among the states within 0.1 eV of the edge, that vertical distance falls to about 0.28 eV. The other spin's edge lies about 0.26 eV lower.", "With a gap under 0.1 eV the masses are unsure, since a slight error in the levels could close it, or change a light mass greatly.", "The remaining notes are on the crystal's structure and ground state.", "The magnetic order is undecided, since the lowest states are too close to rank with confidence.", "The gap depends on the order: in r²SCAN+rVV10 and on the same k-points, another state, with opposed spins and no net moment, has a gap of 0.28 eV.", "Calculated moments can open a gap as narrow as this crystal's in one that is really a metal, as r²SCAN's do in TaSe₂, though a real gap may also be wider."]}, "run_times": {"this_property": ["r²SCAN+rVV10 single point with band energies, 6 runs (12 atoms, 288 k-points, spin-polarised): from 47 s (bands at 55 k-points) to 2.6 min (bands at 287 k-points) on 16 vCPUs (Intel Xeon), summing to 9.2 min.", "BoltzTraP2, band interpolation and Boltzmann transport (12 atoms, 5 bands, 718 irreducible k-points): 22 s on 4 vCPUs (Intel Xeon).", "Together these used 2.5 vCPU-hours."]}}